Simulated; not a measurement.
{"formula": "La2GaN3", "space_group": "C2/c", "property": "band gap", "method": {"name": "HSE06, without phonons or spin–orbit coupling, but for the values that name the coupling", "program": "dft", "known_error": "In our tests on 150 semiconductors to which it gave 1 to 4 eV, HSE06 missed the measured gap by 0.3 eV on average, and was up to about 1 eV too narrow in ionic ones."}, "notes": ["Coordinates of k are in the reciprocal axes of the conventional cell."], "structure": {"cell": {"a": 5.714, "b": 10.932, "c": 11.993, "beta": 93.48}, "sites": [["La", "8f", 0.2391, 0.1053, 0.4252], ["La", "8f", 0.2395, 0.2068, 0.8491], ["Ga", "8f", 0.2308, 0.4985, 0.3372], ["N", "4e", 0, 0.5982, 0.25], ["N", "4e", 0, 0.9926, 0.25], ["N", "8f", 0.1741, 0.3229, 0.3703], ["N", "8f", 0.2176, 0.1005, 0.0286]], "relaxed_in": "r²SCAN", "starting_structure": "a calculated one from the Materials Project"}, "values": {"band_gap_eV": 2.62, "gap_type": "indirect", "valence_top_at": "Γ", "conduction_bottom_at": "zone-boundary point k = (0, 1, 0)", "least_direct_gap_eV": 2.78, "least_direct_gap_at": "zone-boundary point k = (0, 1, 0)", "band_gap_with_spin_orbit_eV": 2.62}, "ground_state": {"method": "r²SCAN", "program": "dft", "energy_above_hull_meV_per_atom": 0, "band_gap_eV": 2.08, "magnetic_order": "none"}, "notes_on_the_results": {"notes": ["Spin–orbit coupling doesn't change the gap in r²SCAN on this structure, and so is taken not to change HSE06's."]}, "run_times": {"this_property": ["HSE06 single point with band energies (24 atoms, 30 k-points, bands at 3 k-points): 36 s on 16 vCPUs (AMD EPYC).", "r²SCAN+SOC single point with band energies (24 atoms, 30 k-points, with a search for the band edges over many further k-points): 46 s on 16 vCPUs (AMD EPYC).", "Together these used 22 vCPU-minutes.", "Of these, the runs added for a study of the band edges with spin–orbit coupling (methods run: r²SCAN+SOC) used 12 vCPU-minutes.", "A calculation may also rest on runs that weren't added for it."]}}